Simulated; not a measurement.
{"formula": "AcCoN3", "space_group": "C2/m", "property": "effective masses", "method": {"name": "r²SCAN without spin–orbit coupling or phonons, as the bare bands' conductivity masses, averaged over each edge's carriers at 300 K", "program": "The DFT code and BoltzTraP2 26.3.1", "known_error": "We have no test on the edges of a gap that may lie between d levels, whose masses depend strongly on the functional."}, "notes": ["A carrier's mass is the harmonic mean over directions.", "The distance to the next band is the least at one k-point, among the states within 0.1 eV of the edge.", "Coordinates of k are in the reciprocal axes of the conventional cell."], "caution": "Some of these results are doubtful; see the notes after them.", "structure": {"cell": {"a": 10.821, "b": 4.227, "c": 7.481, "beta": 101.05}, "sites": [["Co", "4i", 0.0384, 0, 0.1518], ["Ac", "4i", 0.3338, 0, 0.2091], ["N", "4i", 0.1016, 0, 0.3716], ["N", "4i", 0.1323, 0, 0.9711], ["N", "4i", 0.1505, 0, 0.5265]], "relaxed_in": "r²SCAN", "starting_structure": "a calculated one, made by putting other elements into a structure from the Materials Project or the Crystallography Open Database and relaxing it with the learned potential PET-OMat"}, "values": {"electron_mass_mₑ": 1.7, "electron_masses_by_direction_mₑ": {"along b": 1.3, "at 4° from the normal to the ab plane": 1.4, "at 4° from a": 3.0}, "electron_density_of_states_mass_mₑ": 4.4, "effective_density_of_conduction_states_at_300_K_per_cm3": 2.3e+20, "conduction_bottom_at": "near k = (0, 0.54, 0)", "distance_to_the_next_conduction_band_eV": 0.02, "hole_mass_mₑ": 2.9, "hole_masses_by_direction_mₑ": {"at 2° from a": 1.1, "along b": 15, "at 2° from the normal to the ab plane": 18}, "hole_density_of_states_mass_mₑ": 8.5, "effective_density_of_valence_states_at_300_K_per_cm3": 6.2e+20, "valence_top_at": "near k = (1, 0.24, −0.47)", "distance_to_the_next_valence_band_eV": 0.5}, "ground_state": {"method": "r²SCAN", "program": "dft", "energy_above_hull_meV_per_atom": 0, "magnetic_order": "none"}, "notes_on_the_results": {"notes": ["HSE06 puts the valence top at zone-boundary point k = (0, 0, 0.5), so the holes' masses may differ from these.", "The gap of these bands, 0.70 eV, is well under HSE06's with spin–orbit coupling, 1.60, but HSE06 can overstate the gaps of such compounds, so either may be the nearer.", "The remaining notes are on the crystal's structure and ground state.", "At its size, the gap in r²SCAN is typically 20 to 40% too narrow, by our tests, and can be under half the real one."]}, "run_times": {"this_property": ["r²SCAN single point with band energies, 5 runs (10 atoms, 162 k-points): from 8 s (bands at 88 k-points) to 27 s (bands at 320 k-points) on 16 vCPUs, summing to 69 s.", "r²SCAN single point with band energies (10 atoms, 162 k-points, bands at 2 k-points): 18 s on 4 vCPUs (AMD EPYC).", "BoltzTraP2, band interpolation and Boltzmann transport (10 atoms, 5 bands, 588 irreducible k-points): 8 s on 4 vCPUs (AMD EPYC).", "Together these used 20 vCPU-minutes."]}}